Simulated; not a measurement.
{"material": "amorphous SiO₂/largely crystalline HfO₂ with an oxide layer of 75% Ti and 25% Y", "family": "dipole layers between amorphous silica and largely crystalline hafnia", "design": {"dopant": "Ti", "codopant": "Y", "share": 25}, "added_cations_1e14_per_cm2": {"Ti": 5.44, "Y": 1.81}, "method": "Learned potentials made this structure. NEP89 quenched the two films, and PET-MAD relaxed them, and then, with every mass set to 25 u, melted the middle of the stack at 5000 K, held it at 3200 K for 4.5 ps, cooled it to 1400 K in 9 ps and then to 100 K, and relaxed it. r²SCAN at 500 eV (PAW, Γ point, dipole correction) then relaxed it for up to 12 steps, towards 0.12 eV/Å. Atoms tagged 0 stayed where the potentials put them, and those tagged 2 moved as one body. The undoped stacks' and crystalline oxides' values were calculated beforehand in the DFT code, with the same PAW files. A threshold shift is the vacuum step of a blank, which is the same stack with a layer of HfO₂, less this stack's.", "check_against_measurements": "This method missed its check: for six elements, differences between mean shifts were 0.32 V off, where 0.25 was allowed and predicting no change gives 0.44. That supports a large change's direction, and not its size. The other quantities are unchecked. Measured with Ti alone, in other stacks: about +0.25 V for 1 nm of its oxide (Maeng et al., Applied Physics Letters 96, 082905, 2010). Measured with Y alone, in other stacks: −0.14 V for 0.1 nm of its oxide, and −0.22 V for 0.7 nm (Zheng et al., IEEE Transactions on Electron Devices, 2022).", "limits": "There is no silicon channel, gate metal or fixed charge, and the layer was put at the interface by hand. The potentials have no explicit long-range electrostatics. PET-MAD's energies favour large dipoles more than r²SCAN's do, so it probably exaggerates differences between layers. The slab's free faces can set its gap. The melt's height is fixed by an assumed volume for each oxide, which the added thickness mostly repeats.", "note": "This is one small glass. Its step scatters from glass to glass by 0.6 to 1.2 V, depending on the layer, so only the mean of many is a prediction. A state's shares are as the DFT code divides it among the atoms, and another division would give other shares.", "zero_of_the_shifts": "The blank only adds HfO₂ to HfO₂, which should shift nothing, yet its vacuum step lies 0.26 ± 0.05 V from that of the stack with no layer, for an unknown cause. So the zero of these shifts is unsure by about that much, and those from the blank were mostly more negative than the measured ones. This layer's mean shift is negative from the blank and positive from the stack with no layer, so the calculation doesn't show which way it moves a threshold.", "threshold_shift_of_all_cells_V": {"mean": -0.105, "standard_error": 0.063, "cells": 127, "mean_from_the_stack_with_no_layer": 0.158}, "r2SCAN": {"vacuum_step_hafnia_less_silica_eV": -1.964, "slab_gap_eV": 3.388, "highest_filled_state_shares": {"O": 0.95, "Si": 0.01, "Hf": 0.01, "Ti": 0.02, "Y": 0.01}, "lowest_empty_state_shares": {"O": 0.23, "Si": 0.01, "Hf": 0.07, "Ti": 0.69, "Y": 0.0}, "threshold_shift_V": 0.581, "largest_force_left_eV_per_angstrom": 0.095, "dopants": {"Ti": {"effective_coordination_number": 4.09, "oxygen_bond_angstrom": 1.849, "share_of_its_oxygens_on_Si": 0.29, "share_of_its_oxygens_on_Hf": 0.54}, "Y": {"effective_coordination_number": 5.04, "oxygen_bond_angstrom": 2.246, "share_of_its_oxygens_on_Si": 0.33, "share_of_its_oxygens_on_Hf": 0.22}}, "Si_O_Si_bridges": 43, "oxygens_on_one_Si": 10, "O_O_bonds": 0}, "structure_from_the_learned_potentials": {"cell_angstrom": [10.5, 10.5, 29.0], "elements": "O O O O O O O O Si O Si O O O Si O Si O O Si O Si O O Si Si Si O O O Si O O O Si O Si O O O Si O O O O O O O O Si Si Si Si O Si O O O O Si O O Si O Si O Si O O O Si Si Hf O O Hf Hf O O O O Hf O O O O O Hf O Hf O O O O Hf O O Hf O Hf O Hf O O O O O O Hf O O O O Hf Hf Hf O Hf O O Hf O O O Hf O Hf O O O Hf Hf O O Hf O Hf O O O Hf O Hf O O O O O O O O O Ti O Ti O Y Ti Y O O Ti Ti O O O Ti", "tags": "00101010110110110010100000011110010101010110100010100010111100111010101121212222121221211112112121121212221122221211212211212212212211211112121111111111111111111111111", "positions_angstrom": [[5.346, 7.885, 5.583], [6.791, 5.822, 5.983], [6.069, 0.431, 10.154], [0.037, 2.566, 6.799], [5.686, 2.645, 11.552], [3.437, 4.273, 8.218], [4.5, 6.276, 11.847], [1.665, 0.792, 5.83], [3.815, 9.381, 11.261], [7.975, 2.126, 10.441], [1.586, 2.216, 6.593], [7.279, 4.549, 10.096], [0.015, 8.699, 10.912], [2.336, 8.826, 7.329], [7.575, 0.746, 9.642], [1.883, 3.022, 10.257], [7.77, 0.373, 6.431], [4.191, 5.452, 5.959], [7.612, 3.807, 12.694], [1.474, 7.513, 7.805], [7.129, 3.005, 15.376], [8.383, 5.905, 6.253], [7.542, 0.557, 8.027], [5.347, 9.317, 7.779], [9.937, 8.491, 6.043], [5.214, 8.133, 8.894], [2.143, 9.734, 5.968], [9.405, 1.511, 14.829], [5.031, 8.832, 12.169], [3.987, 8.787, 9.752], [9.443, 9.743, 11.482], [5.153, 6.782, 7.978], [8.458, 3.424, 8.118], [7.098, 0.334, 15.716], [2.932, 2.97, 9.032], [3.803, 0.525, 11.363], [5.375, 6.476, 6.381], [6.818, 6.999, 12.712], [8.534, 5.994, 7.878], [2.402, 8.731, 11.703], [9.028, 3.075, 6.62], [0.131, 9.706, 14.372], [9.72, 5.207, 10.06], [8.937, 9.77, 6.132], [0.135, 4.043, 12.251], [9.098, 7.178, 5.506], [3.725, 9.862, 5.527], [1.899, 6.135, 7.026], [8.628, 10.162, 10.167], [8.52, 4.809, 8.988], [5.635, 7.378, 11.671], [2.922, 4.879, 6.787], [5.168, 9.394, 6.15], [10.449, 7.977, 7.497], [8.276, 7.496, 13.15], [0.84, 8.941, 5.264], [6.205, 7.66, 10.125], [10.013, 0.578, 12.25], [8.503, 8.97, 12.538], [10.441, 0.72, 13.844], [6.382, 10.398, 5.717], [2.355, 1.893, 7.979], [1.35, 7.806, 10.891], [4.326, 2.296, 9.47], [7.179, 4.198, 14.226], [8.192, 1.866, 5.923], [4.947, 1.477, 10.681], [2.261, 3.598, 5.995], [1.702, 7.377, 9.376], [8.988, 4.465, 5.768], [10.259, 5.479, 11.605], [7.137, 3.326, 11.193], [3.99, 2.384, 23.311], [5.518, 8.456, 15.979], [2.701, 4.137, 23.681], [0.54, 9.089, 16.197], [1.324, 4.136, 22.211], [0.202, 9.386, 21.915], [7.982, 5.879, 21.721], [7.976, 9.381, 21.72], [3.999, 0.501, 19.798], [3.987, 9.384, 23.312], [7.429, 6.998, 17.316], [5.455, 5.885, 21.914], [5.141, 7.634, 23.732], [7.009, 4.176, 19.948], [2.728, 9.384, 21.729], [5.437, 7.576, 18.423], [9.257, 7.66, 19.611], [0.328, 4.078, 18.444], [5.684, 4.736, 14.454], [7.946, 7.633, 23.673], [6.758, 0.77, 20.093], [1.653, 5.792, 14.486], [1.324, 7.637, 22.213], [1.608, 7.557, 20.087], [2.696, 0.634, 23.683], [2.732, 9.279, 19.593], [1.67, 5.545, 17.861], [3.992, 5.884, 23.309], [9.58, 4.145, 19.966], [6.576, 4.136, 22.206], [4.464, 2.707, 18.514], [10.387, 7.637, 23.736], [5.143, 4.135, 23.734], [2.698, 7.637, 23.685], [3.778, 5.829, 15.884], [1.891, 4.173, 20.05], [9.235, 9.384, 23.304], [2.732, 5.888, 21.728], [0.205, 2.386, 21.915], [5.451, 9.386, 21.916], [2.428, 8.259, 15.99], [9.237, 2.385, 23.305], [5.38, 0.749, 18.352], [0.322, 0.754, 18.298], [5.138, 0.635, 23.736], [2.922, 2.262, 19.666], [7.945, 0.637, 23.669], [10.385, 0.635, 23.733], [7.452, 9.001, 16.241], [6.73, 9.451, 18.201], [7.948, 4.137, 23.682], [6.758, 7.462, 19.998], [6.568, 0.636, 22.204], [7.979, 2.393, 21.721], [8.238, 9.331, 19.627], [0.208, 5.887, 21.92], [10.39, 4.134, 23.735], [1.517, 0.651, 20.056], [1.322, 0.636, 22.211], [9.237, 5.883, 23.307], [3.309, 3.031, 15.567], [4.125, 0.706, 16.716], [6.571, 7.636, 22.203], [1.249, 9.435, 18.182], [2.846, 6.04, 19.598], [1.23, 0.667, 16.324], [9.299, 0.562, 19.651], [2.73, 2.382, 21.729], [8.302, 5.881, 19.599], [5.452, 2.386, 21.916], [8.052, 2.423, 19.543], [9.237, 5.229, 17.739], [9.277, 6.382, 12.545], [1.52, 2.433, 18.228], [1.128, 6.368, 11.593], [9.281, 9.805, 17.162], [6.981, 1.98, 17.843], [10.457, 7.134, 16.243], [4.559, 5.75, 18.388], [3.416, 10.397, 14.554], [1.517, 2.858, 12.086], [4.083, 7.683, 19.944], [2.652, 1.391, 15.329], [8.355, 5.128, 14.912], [4.845, 4.082, 16.648], [8.136, 1.739, 16.154], [3.694, 5.309, 13.588], [9.488, 2.419, 17.782], [4.109, 9.12, 18.003], [2.06, 6.343, 16.043], [3.966, 9.422, 15.998], [8.28, 7.766, 14.801], [2.94, 3.529, 12.677], [1.324, 1.622, 13.709], [8.821, 6.258, 16.238]]}, "structure_after_r2SCAN": {"cell_angstrom": [10.5, 10.5, 29.0], "elements": "O O O O O O O O Si O Si O O O Si O Si O O Si O Si O O Si Si Si O O O Si O O O Si O Si O O O Si O O O O O O O O Si Si Si Si O Si O O O O Si O O Si O Si O Si O O O Si Si Hf O O Hf Hf O O O O Hf O O O O O Hf O Hf O O O O Hf O O Hf O Hf O Hf O O O O O O Hf O O O O Hf Hf Hf O Hf O O Hf O O O Hf O Hf O O O Hf Hf O O Hf O Hf O O O Hf O Hf O O O O O O O O O Ti O Ti O Y Ti Y O O Ti Ti O O O Ti", "tags": "00101010110110110010100000011110010101010110100010100010111100111010101121212222121221211112112121121212221122221211212211212212212211211112121111111111111111111111111", "positions_angstrom": [[5.346, 7.885, 5.583], [6.791, 5.822, 5.983], [6.072, 0.39, 10.149], [0.037, 2.566, 6.799], [5.78, 2.59, 11.538], [3.437, 4.273, 8.218], [4.592, 6.17, 11.646], [1.665, 0.792, 5.83], [3.845, 9.315, 11.301], [8.04, 2.038, 10.342], [1.586, 2.216, 6.593], [7.292, 4.522, 10.082], [0.044, 8.552, 10.812], [2.336, 8.826, 7.329], [7.579, 0.656, 9.618], [1.796, 3.028, 10.168], [7.77, 0.373, 6.431], [4.191, 5.452, 5.959], [7.879, 3.597, 12.527], [1.474, 7.513, 7.805], [7.258, 2.78, 15.151], [8.383, 5.905, 6.253], [7.542, 0.557, 8.027], [5.347, 9.317, 7.779], [9.937, 8.491, 6.043], [5.214, 8.133, 8.894], [2.143, 9.734, 5.968], [9.662, 1.403, 14.589], [5.068, 8.707, 12.164], [4.004, 8.762, 9.777], [9.477, 9.606, 11.357], [5.153, 6.782, 7.978], [8.458, 3.424, 8.118], [7.454, 0.125, 15.516], [2.932, 2.97, 9.032], [3.851, 0.457, 11.401], [5.375, 6.476, 6.381], [6.891, 6.874, 12.589], [8.534, 5.994, 7.878], [2.418, 8.662, 11.714], [9.028, 3.075, 6.62], [0.199, 9.488, 14.138], [9.797, 5.09, 9.991], [8.937, 9.77, 6.132], [0.262, 3.932, 12.218], [9.098, 7.178, 5.506], [3.725, 9.862, 5.527], [1.899, 6.135, 7.026], [8.609, 10.028, 10.089], [8.52, 4.809, 8.988], [5.704, 7.305, 11.575], [2.922, 4.879, 6.787], [5.168, 9.394, 6.15], [10.449, 7.977, 7.497], [8.371, 7.335, 12.968], [0.84, 8.941, 5.264], [6.278, 7.693, 10.068], [10.108, 0.436, 12.072], [8.544, 8.846, 12.434], [10.63, 0.517, 13.629], [6.382, 10.398, 5.717], [2.355, 1.893, 7.979], [1.414, 7.714, 10.863], [4.293, 2.291, 9.546], [7.432, 3.974, 14.025], [8.192, 1.866, 5.923], [4.963, 1.435, 10.705], [2.261, 3.598, 5.995], [1.784, 7.324, 9.35], [8.988, 4.465, 5.768], [10.386, 5.334, 11.509], [7.223, 3.226, 11.088], [4.391, 1.984, 22.917], [5.831, 8.211, 15.447], [3.102, 3.737, 23.287], [0.795, 8.714, 15.849], [1.725, 3.736, 21.817], [0.603, 8.986, 21.52], [8.383, 5.479, 21.326], [8.377, 8.981, 21.326], [4.36, 0.056, 19.304], [4.387, 8.984, 22.918], [7.685, 6.587, 17.059], [5.856, 5.485, 21.519], [5.542, 7.234, 23.338], [7.372, 3.801, 19.608], [3.129, 8.984, 21.334], [5.737, 7.148, 18.099], [9.62, 7.268, 19.236], [0.686, 3.699, 18.082], [5.972, 4.592, 14.202], [8.347, 7.233, 23.278], [7.125, 0.4, 19.687], [1.912, 5.244, 14.252], [1.724, 7.237, 21.819], [1.974, 7.155, 19.687], [3.096, 0.234, 23.288], [3.075, 8.85, 19.168], [2.013, 5.167, 17.52], [4.393, 5.484, 22.915], [9.954, 3.731, 19.605], [6.976, 3.736, 21.812], [4.795, 2.346, 18.137], [10.788, 7.237, 23.342], [5.543, 3.735, 23.339], [3.099, 7.237, 23.29], [4.061, 5.574, 15.597], [2.259, 3.768, 19.667], [9.636, 8.984, 22.91], [3.133, 5.488, 21.333], [0.605, 1.986, 21.521], [5.852, 8.986, 21.522], [2.608, 7.912, 15.4], [9.638, 1.985, 22.91], [5.793, 0.498, 17.974], [0.665, 0.363, 17.971], [5.539, 0.235, 23.341], [3.272, 1.846, 19.274], [8.346, 0.237, 23.275], [10.786, 0.235, 23.339], [7.693, 8.764, 15.938], [6.912, 9.067, 17.851], [8.349, 3.737, 23.288], [7.136, 7.103, 19.638], [6.969, 0.236, 21.809], [8.38, 1.993, 21.326], [8.589, 8.933, 19.18], [0.608, 5.487, 21.526], [10.79, 3.734, 23.341], [1.896, 0.239, 19.667], [1.722, 0.236, 21.817], [9.637, 5.483, 22.912], [3.701, 2.629, 15.259], [4.442, 0.183, 16.446], [6.972, 7.236, 21.809], [1.549, 9.042, 17.792], [3.208, 5.638, 19.231], [1.499, 0.278, 15.994], [9.653, 0.183, 19.311], [3.131, 1.982, 21.335], [8.627, 5.529, 19.211], [5.853, 1.986, 21.521], [8.465, 2.082, 19.214], [9.577, 4.854, 17.407], [9.354, 6.23, 12.378], [1.862, 2.039, 17.857], [1.229, 6.256, 11.534], [9.509, 9.28, 16.985], [7.321, 1.804, 17.55], [10.776, 6.757, 15.935], [4.919, 5.31, 18.082], [3.668, 10.106, 14.196], [1.606, 2.725, 11.974], [4.468, 7.292, 19.647], [2.934, 1.032, 15.018], [8.674, 4.798, 14.69], [5.173, 3.793, 16.306], [8.417, 1.6, 15.91], [3.972, 5.014, 13.317], [9.83, 2.045, 17.423], [4.188, 8.355, 17.491], [2.313, 5.994, 15.718], [4.222, 9.002, 15.597], [8.537, 7.467, 14.608], [3.135, 3.271, 12.425], [1.545, 1.347, 13.488], [9.114, 5.955, 15.976]]}, "run_times": ["melt and quench of 2 cells with the learned potential PET-MAD, 64 runs (167 atoms): 3,027 to 7,310 s each on 4 vCPUs (AMD EPYC, Intel Xeon).", "r²SCAN relaxation, 128 runs (167 atoms): 113 to 884 s each on 16 vCPUs (AMD EPYC, Intel Xeon).", "HSE06 single point, 4 runs (167 atoms): 478 to 940 s each on 16 vCPUs (AMD EPYC, Intel Xeon)."]}